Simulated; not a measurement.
{"molecule": "AlI", "what": "The cross section and rate for the ionisation of aluminium monoiodide by electrons, with its polarisability, in the gas", "formula": "AlI", "about": "Each species is calculated as one molecule in vacuum, in its lowest form found. Molecules are chosen to fill series, and some have never been made.", "series": ["The ions of MI, in the gas", "The ions of AlX, in the gas", "The ions of AlHₙI, in the gas", "The ions of AlMeₙI, in the gas", "The ions of AlFₙI, in the gas", "The ions of AlClₙI, in the gas", "The ions of AlBrₙI, in the gas", "The ions of AlIₙ, in the gas"], "method": {"structure": "The lowest form found of the neutral, a singlet, from starts that the learned potential OrbMol-v2 proposed. It was relaxed in ωB97X-D3(BJ), in PySCF.", "cross_section": "The binary-encounter-Bethe (BEB) model of Kim and Rudd (Phys. Rev. A 50, 3954), a formula with no fitted constant, on the binding and kinetic energies of Hartree–Fock orbitals from PySCF 2.15.1. Those are in def2-TZVP. The level with the largest share (94%) of the orbital that ωB97X-D3(BJ)'s ion lacks is moved to ωB97M-V's vertical ionisation energy, as is any that lies above that, and the others keep Hartree–Fock's energies, which are often too deep. The rates depend strongly on those levels, so they're rougher than the peak. It's the total over all the ions that a collision gives, but leaves out excitation followed by autoionisation. Orbitals of like energies are listed together. Atoms beyond Ne have that basis uncontracted, and SBKJC core potentials, after Huo and Kim (Chem. Phys. Lett. 319, 576). Ionisation from those cores is left out.", "on_G₀W₀'s_levels": "The same sum, on ωB97X-D3(BJ)'s orbitals in that basis, with their binding energies from PySCF's G₀W₀ (density-fitted, by analytic continuation), and with no level moved. Each estimates a band of the photoelectron spectrum, without spin–orbit coupling, though beyond about 20 eV a real band often breaks up into satellites. Levels that DFT puts deeper than 40 eV only keep DFT's energies, and are marked so. A level's make-up is Löwdin's, in the free atoms' orbitals.", "dipole_and_polarisability": "ωB97M-V without its VV10 term, in PySCF, with all electrons in x2c-TZVPPall and diffuse functions. The polarisability is the electronic part alone, from the dipole in small static fields."}, "checks_against_measurements": ["On 13 measured peak cross sections of main-group molecules (etchants, CO2 and halides of Si, Ga, Ge and Sn), BEB on Hartree–Fock's levels is off by a mean of 1.54 Å² (20.6%), and it misses the limits that were set beforehand (20% in values, 50% in their differences, and 85% of those with the right sign). Its mean signed error is -9.8%, and its largest is 3.71 Å². Its differences between related molecules are 38% off, and 10 of the 11 that are clearly not zero have the right sign. On those 13, BEB on G₀W₀'s levels is off by 22.7%, and misses the limits too. On 7 more (alcohols, oxides of nitrogen and C2H2), which are too few to judge, the two are off by 12.5% and 20.6%, or 16.1% and 19.5% with a rough value for SiMe4.", "The rates, and the cross sections away from the peak, aren't checked.", "On 240 measured photoelectron bands up to 20 eV, of 50 small closed-shell molecules with no metal (matched in order), G₀W₀ is off by a mean of 0.24 eV (1.6%) and at most 1.0 eV, which passes the limit of 3% that was set beforehand. On 58 measured first bands of closed shells, many with heavy atoms, G₀W₀ is off by a mean of 0.15 eV (1.3%) and at most 0.5 eV, which passes the limit of 3% that was set beforehand. Radicals' aren't checked.", "On 16 measured polarisabilities (of hydrides, halides, three metallocenes and OsO4), ωB97M-V is off by a mean of 0.31 Å³ (3.6%), which passes the limit of 6% that was set beforehand, as do its trends. It had no case like this one, so this counts as unchecked."], "vertical_ionisation_energy_eV": {"ωB97M-V": 8.77, "PBE0-D3(BJ)": 8.65, "r²SCAN-D4": 8.53, "B2GP-PLYP-D3(BJ)": 8.64, "CCSD(T)": 8.75}, "Hartree–Fock_orbitals_[binding_eV,kinetic_eV,electrons]": [[8.6, 9.4, 2, "moved to the ionisation energy"], [10.2, 12.1, 4], [13.2, 9.7, 2], [24.0, 9.8, 2]], "BEB_cross_section_Å²": {"10 eV": 0.407, "12 eV": 1.75, "15 eV": 3.77, "20 eV": 6.25, "30 eV": 8.57, "50 eV": 9.43, "70 eV": 8.97, "100 eV": 7.98, "200 eV": 5.58, "500 eV": 2.98, "1000 eV": 1.73}, "its_peak": {"eV": 48, "Å²": 9.44}, "BEB_rate_coefficient_for_Maxwellian_electrons_m³_per_s": {"kT = 2 eV": {"value": 7.8e-16, "with_the_methods'_highest_and_lowest_ionisation_energies": [7.8e-16, 8.6e-16]}, "kT = 3 eV": {"value": 4.9e-15, "with_the_methods'_highest_and_lowest_ionisation_energies": [4.9e-15, 5.3e-15]}, "kT = 5 eV": {"value": 2.5e-14, "with_the_methods'_highest_and_lowest_ionisation_energies": [2.5e-14, 2.6e-14]}, "kT = 10 eV": {"value": 9.5e-14, "with_the_methods'_highest_and_lowest_ionisation_energies": [9.5e-14, 9.8e-14]}}, "on_G₀W₀'s_levels": {"G₀W₀_levels_[binding_eV,kinetic_eV,electrons,make-up]": [[8.8, 10.0, 2, "46% Al 3s, 31% I 5p"], [10.0, 12.3, 4, "93% I 5p"], [12.7, 9.5, 2, "52% I 5p, 42% Al 3s"], [20.8, 10.0, 2, "86% I 5s"]], "BEB_cross_section_Å²": {"10 eV": 0.375, "12 eV": 1.84, "15 eV": 3.96, "20 eV": 6.48, "30 eV": 8.97, "50 eV": 9.83, "70 eV": 9.34, "100 eV": 8.29, "200 eV": 5.79, "500 eV": 3.08, "1000 eV": 1.79}, "its_peak": {"eV": 47, "Å²": 9.85}, "BEB_rate_coefficient_for_Maxwellian_electrons_m³_per_s": {"kT = 2 eV": 8.1e-16, "kT = 3 eV": 5.2e-15, "kT = 5 eV": 2.6e-14, "kT = 10 eV": 1e-13}, "agreement": "Its first level, at 8.85 eV, is within 1% of ωB97M-V's vertical ionisation energy without its spin–orbit shift. Its peak is 4% above that on Hartree–Fock's levels, and its rate at kT = 3 eV is 4% above theirs."}, "in_ωB97M-V": {"dipole_moment_D": 1.98, "mean_polarisability_Å³": 11.3}, "atoms_in_ωB97X-D3(BJ)_Å": "Al 0.000 0.000 0.000; I -2.070 0.668 1.249", "run_times": ["ωB97X-D3(BJ) relaxations of a neutral species, with its vibrations, and its single points in four functionals and with spin–orbit coupling, and its ions at that structure, its Hartree–Fock orbitals and its dipole in small fields, in PySCF (2 atoms): 100 s on 4 vCPUs (AMD EPYC).", "ωB97X-D3(BJ) single points of a neutral and its cation, with the neutral's Hartree–Fock orbitals and G0W0 levels, in PySCF (2 atoms): 30 s on 4 vCPUs (Intel Xeon)."]}